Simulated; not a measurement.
{"formula": "Y3CoAlS7", "space_group": "P6_3", "property": "lattice thermal conductivity", "of": {"temperature_K": 300}, "method": {"name": "harmonic phonons by finite displacements in r²SCAN", "program": "The DFT code for the forces and phonopy 4.13 for the interpolation, with our own scripts for the force constants and sums"}, "notes": ["Its magnetic state has less symmetry than its space group, as has any distortion that comes with it, which can split modes, and where it makes two kinds of one named point, the softer is listed.", "The remaining notes are on the crystal's structure and ground state.", "r²SCAN can choose the wrong magnetic order, or give one to a crystal that really has none."], "caution": "Some of these results are doubtful; see the notes after them.", "values": {"conductivity_W_per_m_K": null}, "structure": {"cell": {"a": 9.6, "c": 6.146}, "sites": [["Y", "6c", 0.1543, 0.3777, 0], ["Co", "2a", 0, 0, 0.3281], ["Al", "2b", "1/3", "2/3", 0.426], ["S", "2b", "1/3", "2/3", 0.7887], ["S", "6c", 0.0912, 0.5698, 0.2713], ["S", "6c", 0.1019, 0.2351, 0.5929]], "relaxed_in": "r²SCAN", "starting_structure": "a calculated one from the Materials Project"}, "ground_state": {"method": "r²SCAN", "program": "dft", "energy_above_hull_meV_per_atom": 29, "magnetic_order": "antiferromagnetic", "kind_of_order_is_decided_in_this_method": false}, "notes_on_the_results": {"notes": ["No conductivity was calculated, since the Boltzmann equation needs every phonon to be real.", "Harmonic force constants are symmetric, but those from this crystal's frozen waves depart from that by up to 1.7 eV/Å², where under 0.01 is usual. So the waves' forces are unsound, perhaps because the electrons didn't keep one state as the atoms moved, and they don't show whether the crystal would distort. None of the spectrum's numbers counts as a value.", "There are imaginary modes at 4 of the 8 wavevectors that were calculated. The lowest calculated mode is 412i cm⁻¹ at M. It has 47% of its kinetic energy on S, 30% on Co and 22% on Y.", "In a magnet with a gap, an imaginary mode of over half the spectrum's highest frequency may mean that the electrons' calculated state is itself unstable, or nearly so, to another order of charges or orbitals. Its size may then be far off, and it needn't show that the real crystal distorts.", "The remaining notes are on the crystal's structure and ground state.", "In its magnetic order, a distortion shifts atoms by up to 0.02 Å, which is averaged out in the structure that is given.", "Without a U, the gap in r²SCAN of a compound with moments on an open d shell can be several times too narrow."], "on_the_method": {"known_error": "This calculation's forces are unsound, so the errors that the method had in our tests don't apply to it."}}, "run_times": {"this_property": ["r²SCAN single point, 325 runs (spin-polarised): from 6.5 min (48 atoms, 64 k-points) to 59 min (96 atoms, 32 k-points) on 16 vCPUs, summing to 101 h.", "PBEsol+U single point, 4 runs (48 atoms, 12 k-points, spin-polarised): 27 to 71 s each on 16 vCPUs (AMD EPYC), summing to 3.6 min.", "PBEsol+U search for the lowest filling of the orbitals (48 atoms, 4 k-points, spin-polarised, light settings): 8.9 min on 4 vCPUs (AMD EPYC).", "PBEsol+U search for the lowest filling of the orbitals (48 atoms, 4 k-points, spin-polarised, light settings): 3.6 min on 16 vCPUs (AMD EPYC).", "PBEsol+U relaxation, 4 runs (48 atoms, spin-polarised): from 25 s (12 k-points, 2 steps) to 98 s (12 k-points, 5 steps) on 16 vCPUs (AMD EPYC), summing to 4.4 min.", "PBEsol+U single point with band energies, 2 runs (48 atoms, 48 k-points, spin-polarised): 1.9 min (bands at 21 k-points) and 4.2 min (bands at 61 k-points) on 16 vCPUs (AMD EPYC).", "PBEsol+U DFPT permittivity and Born charges with their ground state (48 atoms, 24 k-points, spin-polarised): 3.0 h on 32 vCPUs (Intel Xeon).", "phonopy, phonon spectrum and thermal properties from given force constants (24 atoms): 7 s on 4 vCPUs (AMD EPYC).", "phonopy, phonon density of states from given force constants (24 atoms): 3 s on 4 vCPUs (AMD EPYC).", "Together these used 1723 vCPU-hours."]}}